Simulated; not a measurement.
{"formula": "EuCd2Sb2", "space_group": "P-3m1", "property": "band gap", "method": {"name": "HSE06, without phonons or spin–orbit coupling", "program": "our DFT code", "known_error": "In our tests on three rock-salt chalcogenides of divalent europium, HSE06's gap was 1 to 1.5 eV narrower than the measured one, and we have no test on its other compounds."}, "notes": ["The least direct gap is taken within one spin.", "With divalent europium this gap depends on the code: VASP's is usually about 0.3 eV narrower than our DFT code's.", "HSE06's band edges were sought on its k-mesh, at points where the ground state's bands lie at or near their edges, and where its own levels pointed to a narrower gap. So a place that symmetry doesn't fix is usually taken from those bands, and is only rough.", "HSE06 with spin–orbit coupling isn't set up here for magnets.", "Spin–orbit coupling, which is left out, may change this gap.", "Coordinates of k are in the reciprocal axes of the conventional cell.", "The remaining notes are on the crystal's structure and ground state.", "r²SCAN can make the volume of a compound of divalent Eu 5% too small."], "caution": "The crystal's structure or ground state is in some doubt; see the notes after the results.", "structure": {"cell": {"a": 4.712, "c": 7.613}, "sites": [["Eu", "1a", 0, 0, 0], ["Cd", "2d", "1/3", "2/3", 0.3659], ["Sb", "2d", "1/3", "2/3", 0.756]], "relaxed_in": "r²SCAN+rVV10", "starting_structure": "a calculated one from the Materials Project"}, "values": {"band_gap_eV": 0.35, "gap_type": "between opposite spins", "valence_top_at": "Γ", "conduction_bottom_at": "near k = (0, 0, 0.2)", "least_direct_gap_eV": 0.44, "least_direct_gap_at": "Γ", "band_gap_with_spin_orbit_eV": null}, "measured": ["The measured band gap is 0.52 eV, with the Fermi level in the valence band, at 4 K, by infrared transmission, on a single crystal, taken here to be of the form with space group P-3m1 (Nasrallah et al., arXiv:2409.18722, 2024).", "A measured gap includes the effects of vibrations and of spin–orbit coupling, which usually narrow it, and an optical one is lower again by the exciton's binding. Where the gap is indirect, a value that isn't said to be direct or indirect may be the lowest direct gap.", "Measured: band gap 0.52 eV (4 K, infrared transmission edge)."], "ground_state": {"method": "r²SCAN+rVV10", "program": "our DFT code", "energy_above_hull_meV_per_atom": 0, "band_gap_eV": 0.0, "band_gap_with_spin_orbit_eV": 0.0, "magnetic_order": "ferromagnetic", "kind_of_order_is_decided_in_this_method": false}, "notes_on_the_results": {"notes": ["The valence top is in the majority spin, and the conduction bottom in the other.", "At their nearest, the two edges' k-points lie 0.17 Å⁻¹ apart.", "The remaining notes are on the crystal's structure and ground state.", "The magnetic order is undecided, since the lowest states are too close to rank with confidence.", "r²SCAN puts europium's filled 4f states too high, which often closes a gap, and then makes its magnetic order unreliable. In that functional the crystal's electrons nearly fill whole bands, so the real one may well be a semiconductor.", "Spin–orbit coupling takes the ground state's density of states at the Fermi level from 0.07 to 0.10 per eV per atom.", "r²SCAN+rVV10 can choose the wrong magnetic order in a metal."]}, "run_times": {"this_property": ["Our DFT code, HSE06 single point with band energies, 2 runs (5 atoms, 144 k-points, bands at 4 k-points, spin-polarised): 34 to 42 s each on 16 vCPUs (AMD EPYC).", "Our DFT code, PBEsol+U single point, 2 runs (5 atoms, 18 k-points, spin-polarised): 6 s each on 4 vCPUs (AMD EPYC).", "Our DFT code, PBEsol+U search for the lowest filling of the orbitals (5 atoms, 18 k-points, spin-polarised, light settings): 8 s on 4 vCPUs (AMD EPYC).", "Our DFT code, HSE06 single point with band energies (5 atoms, 144 k-points, bands at 4 k-points, spin-polarised): 2.1 min on 16 vCPUs (AMD EPYC).", "Together these used 55 vCPU-minutes."]}}